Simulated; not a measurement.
{"formula": "SrRhPtGa2", "space_group": "I-4m2", "property": "optical response and colour of a metal", "method": {"name": "r²SCAN", "program": "dft", "known_error": "In our tests on 21 metals, its reflectance near 633 nm missed the measured one by 4 percentage points in the median, but by 19 to 28 in copper, TiN and AuAl₂, and in an earlier test by 38 in VN."}, "notes": ["The spectrum is that of independent particles, without local fields or spin–orbit coupling. The free electrons' damping isn't calculated, but taken as 0.1 eV. The transitions between bands are smeared by 0.1 eV, and their lifetimes, which would smooth peaks and dips, are left out.", "A reflectance is a flat surface's at normal incidence, and the colour is that of its mirror reflection in daylight. They and ε are means over polarisations. The film is free-standing and has that mean ε, and the sunlight is AM1.5G. The sphere is far smaller than the wavelength, and a value for a range is a mean over photon energy. The dip is the lowest clear local minimum from 390 to 750 nm, and its place is only rough.", "The lowest plasmon is taken as the first energy at which ε₁ rises through zero with an ε₂ under 2, or under 5 if that zero is sharp. The strongest peak of energy loss can lie far higher. Over 8 eV ε₁ often grazes zero, so the plasmon can be many eV wide, and another zero could have counted. Its energy hasn't been tested against measurement."], "values": {"unscreened_plasma_energy_of_free_electrons_eV": 4.36, "least_unscreened_plasma_energy_over_polarisations_eV": 3.77, "polarisation_of_plasmon_and_onset": "along c", "lowest_plasmon_eV": 13.54, "interband_onset_eV": null, "reflectance_percent": {"450 nm": 50, "550 nm": 59, "633 nm": 58, "650 nm": 56}, "permittivity_at_633_nm": {"ε1": -3.5, "ε2": 22}, "dip_in_reflectance": {"wavelength_nm": 700, "reflectance_percent": 55}, "interband_ε2": {"0.5 eV": 44, "0.75 eV": 29, "1 eV": 26, "1.25 eV": 21, "1.5 eV": 23, "2 eV": 21, "3 eV": 8.0, "5 eV": 4.6}, "plasmonic_quality_−ε1/ε2_at_633_nm": 0.16, "colour_CIELAB": {"L*": 81, "a*": -2, "b*": 9, "C*": 9}, "sunlight_absorbed_by_an_opaque_piece_percent": 41, "daylight_through_a_10_nm_film_percent": 27, "width_of_hyperbolic_range_eV": 0.0, "absorption_of_a_small_sphere_in_water_um2_per_um3": {"400 to 700 nm": 23, "700 to 1350 nm": 6.6}, "mean_interband_ε2_from_800_to_2500_nm": 27}, "structure": {"cell": {"a": 4.251, "c": 10.72}, "sites": [["Sr", "2a", 0, 0, 0], ["Rh", "2c", 0, 0.5, 0.25], ["Pt", "2d", 0, 0.5, 0.75], ["Ga", "4e", 0, 0, 0.3704]], "relaxed_in": "r²SCAN", "starting_structure": "a calculated one from the Alexandria database"}, "ground_state": {"method": "r²SCAN", "program": "dft", "energy_above_hull_meV_per_atom": 32, "magnetic_order": "none"}, "notes_on_the_results": {"notes": ["The free electrons' plasma energy is 4.36 eV (3.8 across c and 5.3 along c). The plasmon is given for light polarised along c, where the crystal conducts best. That polarisation's ε₁ first rises through zero at 2.91 eV, but with an ε₂ of 5.3 that is too damped to count as a plasmon. The lowest zero that is sharp, or has little loss, is the plasmon at 13.54 eV.", "For light polarised along c, the ε₂ of the transitions between bands is already over 1 at 0.3 eV, the lowest energy that is looked at, so no onset is given. A clear window, in which it stays under 1 just above the plasmon, is looked for only where the plasmon lies under 5 eV.", "At 633 nm, depending on the polarisation, it reflects 61% across c and 51% along c, a contrast of 10 points.", "Between 0.5 and 5 eV, a small sphere of it in water absorbs with its most prominent peak at 4.60 eV, where its cross-section for each volume is 79 μm² per μm³ and ε is −1.5 + 4.3i for the polarisation that absorbs most. The sphere's plasmon needs ε₁ near −3.5 and a small ε₂.", "From 2.92 eV to 5.18 eV, ε₁ is negative for one polarisation and positive for another, and that is the widest of several such stretches. But to count as hyperbolic it has to be larger in size than ε₂ in both, and no such range is 0.05 eV wide. Within that stretch it comes nearest at 3.56 eV, where ε is −4.2 + 7.4i across c and 4.1 + 6.6i along c."]}, "run_times": {"this_property": ["r²SCAN single point with independent-particle optics (5 atoms, 600 k-points, 81 bands, k·p interpolation between the k-points): 48 s on 4 vCPUs (AMD EPYC)."]}}